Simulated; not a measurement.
{"formula": "Zr2Ta4C3P3", "space_group": "C2/c", "property": "Bader charges", "method": {"name": "r²SCAN, with Bader's analysis of the density", "program": "our DFT code", "known_error": "In our tests on over 100 crystals, our DFT code's and VASP's mean charges of an element differed by 0.01 e in the median, and by about 0.3 e at most, in perchlorates, where our DFT code's match a calculation with all the electrons."}, "notes": ["A Bader charge is not an oxidation state: in a salt it's usually smaller, and in an alloy it also counts how the atoms share the space.", "Our own script averages the atoms' charges, and gives any maximum of the density on a bond between two like atoms of a non-metal or metalloid to those atoms.", "Electrons between the atoms, as in an electride, count as an atom's unless the density has a maximum there.", "The values leave out spin–orbit coupling."], "values": {"mean_charges_e": {"Zr": 1.78, "Ta": 1.68, "C": -2.02, "P": -1.41}, "mean_basin_volumes_Å3": {"Zr": 11.8, "Ta": 12.5, "C": 12.6, "P": 19.4}}, "structure": {"cell": {"a": 10.004, "b": 5.78, "c": 12.186, "beta": 105.86}, "sites": [["Zr", "8f", 0.0468, 0.0819, 0.8941], ["Ta", "8f", 0.1163, 0.4143, 0.0984], ["Ta", "8f", 0.2184, 0.4181, 0.4017], ["C", "4c", 0.25, 0.25, 0], ["C", "8f", 0.0853, 0.2562, 0.5], ["P", "4e", 0, 0.5702, 0.25], ["P", "8f", 0.1736, 0.0903, 0.2505]], "relaxed_in": "r²SCAN", "starting_structure": "a calculated one from the Open Quantum Materials Database"}, "ground_state": {"method": "r²SCAN", "program": "our DFT code", "energy_above_hull_meV_per_atom": 34, "magnetic_order": "none"}, "run_times": {"this_property": ["Our DFT code, r²SCAN single point with Bader charges (24 atoms, 288 k-points): 34 s on 16 vCPUs (AMD EPYC)."]}}